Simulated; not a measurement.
{"formula": "CeHoH2I4", "space_group": "P-6m2", "property": "refractive index and optical absorption", "method": {"name": "r²SCAN+rVV10 by independent particles, moved to HSE06's gap, without excitons, local fields, phonons or spin–orbit coupling", "program": "our DFT code", "known_error": "We have no test on magnets or with 4f electrons held in the core, and in our tests on 54 other crystals with direct gaps over 1.2 eV, it missed the refractive index measured below the gap by 3% on average."}, "notes": ["Spin–orbit coupling, which is left out, splits a partly filled f shell, and may change the gap and this spectrum markedly.", "Spin–orbit coupling, which is left out, may lower the onsets.", "The onsets share the error of HSE06's gap. We have no test on such magnets, and in our tests on 44 magnetic insulators of 3d metals HSE06 missed the measured gap by 0.7 eV on average.", "Coordinates of k are in the reciprocal axes of the conventional cell.", "The remaining notes are on the crystal's structure and ground state.", "Ho is calculated as trivalent, with its 4f electrons held in the core, so their moment and levels are left out. Its PAW file is pslibrary's, regenerated with an added f projector that was set by agreement with VASP.", "r²SCAN leaves the 4f electron of trivalent Ce at the Fermi level, which can make an insulator a metal. A partly filled 4f shell has several states in r²SCAN, and a calculation can end in one that is up to 0.1 eV per atom above the lowest.", "Beside the open 4f shell of trivalent Ce, Eu or Yb, the gap in r²SCAN+rVV10 usually opens at the 4f levels, and was 4 to 8 times too narrow in our tests on five oxides.", "r²SCAN+rVV10 can choose the wrong magnetic order, or give one to a crystal that really has none."], "caution": "Some of these results are doubtful; see the notes after them.", "values": {"refractive_index_at_long_wavelengths": 2.1, "electronic_permittivity": 4.39, "refractive_index_at_589_nm": 2.15, "refractive_index_at_589_nm_by_polarisation": {"across c": 2.16, "along c": 2.12}, "birefringence_at_long_wavelengths": 0.03, "birefringence_at_589_nm": 0.042, "abbe_number": 29, "onset_of_direct_absorption_at_1_per_μm_eV": 3.38, "onset_above_band_gap_eV": 0.05, "onset_of_direct_absorption_at_10_per_μm_eV": 6.0, "direct_absorption_at_589_nm_per_μm": 0, "efficiency_of_an_ideal_solar_cell_0.5_μm_thick_by_direct_absorption_percent": 1.5}, "structure": {"cell": {"a": 4.054, "c": 15.465}, "sites": [["Ce", "1a", 0, 0, 0], ["Ho", "1b", 0, 0, 0.5], ["H", "1c", "1/3", "2/3", 0], ["H", "1f", "2/3", "1/3", 0.5], ["I", "2h", "1/3", "2/3", 0.3666], ["I", "2i", "2/3", "1/3", 0.1425]], "relaxed_in": "r²SCAN+rVV10", "starting_structure": "a calculated one from the Open Quantum Materials Database"}, "ground_state": {"method": "r²SCAN+rVV10", "program": "our DFT code", "energy_above_hull_meV_per_atom": 11, "magnetic_order_without_the_4f_moments_of_Ho": "ferromagnetic", "kind_of_order_is_decided_in_this_method": false}, "notes_on_the_results": {"notes": ["Every transition is moved up by 2.54 eV, which makes the least direct gap 3.38 eV, as in HSE06. The band gap in HSE06 is 3.33 eV, and without phonons nothing is absorbed between the two.", "The transition across r²SCAN+rVV10's least direct gap, at a point near k = (0.21, 0.21, 0.48), is forbidden or nearly so: its Kane energy 2|p|²/m is under 0.01 eV. No transition at that point up to 3.0 eV higher has a mean Kane energy of 1 eV.", "Some polarisation reaches 1 per μm at 3.38 eV, but from 4.40 to 4.62 eV none does, and only at 5.24 eV do they all. By axis, it is first reached at 3.38 eV across c and 5.22 eV along c. In between, the strongest absorption falls back to 0.00 per μm, at 4.53 eV.", "Up to 10 eV, the mean ε₂, smoothed by 0.1 eV, has peaks of 0.55 at 3.6 eV and 9.9 at 8.7 eV.", "The shift exceeds the gap that it corrects, so the strength of the absorption near the edge is uncertain. Where that absorption is strong, the index is uncertain too, even at long wavelengths. In a magnet one shift for all transitions is crude, and those within an ion's own shell, which colour many such crystals, are missing. Its magnetic order, with its orbitals, has less symmetry than the given structure, and so adds to any difference between polarisations. Domains, or warmth, would average that part out. Local fields would lower the index and the absorption most for light polarised perpendicular to its layers. In our tests on four layered semiconductors, that index less the one within the layers was 0.2 to 0.6 too high, so a large birefringence may be half the real one, and a small one many times too small or of the wrong sign. If p, d or f levels of I form a band edge, spin–orbit coupling mixes them, which can brighten a weak or forbidden transition, though not one that parity forbids, and can shrink the spread between polarisations. The 4f electrons of Ho are held in the core, so every transition from or to them is missing, and the real crystal can absorb light below these onsets. r²SCAN+rVV10 misplaces the f levels of Ce, so the transitions from or to them are unreliable.", "The order of its spins splits polarisations that the given structure makes alike, so the spread of the onsets is unsure, and the birefringence may owe something to that order.", "A weaker band lies below the main absorption, and the onset at 1 per μm may be either's.", "The remaining notes are on the crystal's structure and ground state.", "The magnetic order is undecided, since an order that lay near or below parallel spins in rougher runs has no final run on this structure.", "A distortion to a lower symmetry shifts atoms by up to 0.01 Å, which is averaged out in the structure that is given.", "A further run in VASP shows that spin–orbit coupling may open, close or invert a gap in the ground state."]}, "run_times": {"this_property": ["Our DFT code, HSE06 single point with band energies, 2 runs (8 atoms, 30 k-points, spin-polarised): 21 min (bands at 1 k-point) and 32 min (bands at 8 k-points) on 16 vCPUs (Intel Xeon).", "Our DFT code, r²SCAN+rVV10 single point with independent-particle optics, 2 runs (8 atoms, 200 k-points, spin-polarised): 76 s (1 k-point for the optics, 30 empty bands) and 5.0 min (57 empty bands, k·p interpolation between the k-points) on 16 vCPUs (Intel Xeon).", "Together these used 16 vCPU-hours."]}}